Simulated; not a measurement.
{"formula": "Sc4Co5Al", "space_group": "P4/mmm", "property": "plasma frequency and Fermi velocity", "method": {"name": "r²SCAN", "program": "The DFT code and BoltzTraP2 26.3.1", "known_error": "In our tests on 28 metals, its plasma frequencies missed the measured ones by 13% in the median and were mostly too high, most of all in the magnets Fe and FeSn, at 1.7 and 2.6 times the measured."}, "notes": ["BoltzTraP2 interpolated the bands from 1265 irreducible k-points. The sums over the Fermi surface are at 300 K, without spin–orbit coupling. The plasma frequency is Drude's, unscreened. All electrons are taken to have one mean free path λ, which isn't calculated. Correlations that make electrons heavier are left out.", "These are the figures of the magnetic order that is given, and can change much with that order.", "The remaining notes are on the crystal's structure and ground state.", "r²SCAN puts the magnetic metals Cr, Fe and Co too low in energy beside many of their compounds, so one that has been made can seem unstable, most of all where that element is among its competing phases.", "r²SCAN can give a metal moments that are too large, or that the real one lacks, and can choose the wrong order."], "structure": {"cell": {"a": 3.112, "c": 15.163}, "sites": [["Sc", "2g", 0, 0, 0.1029], ["Sc", "2g", 0, 0, 0.3085], ["Co", "1c", 0.5, 0.5, 0], ["Co", "2h", 0.5, 0.5, 0.2052], ["Co", "2h", 0.5, 0.5, 0.4141], ["Al", "1b", 0, 0, 0.5]], "relaxed_in": "r²SCAN", "starting_structure": "a calculated one from the Alexandria database"}, "values": {"plasma_frequency_eV": 2.37, "rms_fermi_velocity_1e5_m_per_s": 3.14, "resistivity_times_mean_free_path_1e-16_ohm_m2": 30.4, "lowest_plasma_frequency_eV": 0.86, "highest_plasma_frequency_eV": 2.84, "resistivity_times_mean_free_path_along_best_axis_1e-16_ohm_m2": 21.7, "resistivity_times_mean_free_path_along_worst_axis_1e-16_ohm_m2": 155}, "ground_state": {"method": "r²SCAN", "program": "dft", "energy_above_hull_meV_per_atom": 36, "magnetic_order": "antiferromagnetic"}, "notes_on_the_results": {"notes": ["The plasma frequency is 2.84 eV in the ab plane and 0.86 along c, with a root mean square of 2.37. On their own k-mesh, these sums have 0.32 states per eV and atom at the Fermi level.", "The resistivity times λ is 21.7 × 10⁻¹⁶ Ω m² in the ab plane and 155 along c, with a harmonic mean of 30.4."]}, "run_times": {"this_property": ["r²SCAN single point with band energies, 13 runs (20 atoms, 288 k-points, spin-polarised): from 36 s (bands at 42 k-points) to 1.7 min (bands at 320 k-points) on 16 vCPUs (AMD EPYC), summing to 16 min.", "BoltzTraP2, band interpolation and Boltzmann transport, 5 runs (20 atoms, 22 bands): from 4 s (42 irreducible k-points) to 17 s (1,265 irreducible k-points) on 4 vCPUs (AMD EPYC), summing to 35 s.", "Together these used 4.3 vCPU-hours."]}}